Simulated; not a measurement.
{"formula": "HfAuGa", "space_group": "F-43m", "property": "elastic stiffness", "method": {"name": "r²SCAN, from the stresses under strains of about 1% with the atoms relaxed, at 0 K", "program": "dft", "known_error": "In our tests of r²SCAN on semiconductors and insulators without moments, the bulk modulus was typically 6% from the measured one (167 crystals), and the shear modulus 4%, mostly too high (57)."}, "notes": ["The constants are the independent ones, in Voigt's notation.", "The first three moduli are a polycrystal's, as Hill's means of Reuss's and Voigt's bounds, and they give the sound speeds and the Debye temperature. The hydrostatic bulk modulus is a single crystal's, in the limit of zero pressure. The minimum conductivity is Cahill's estimate of what vibrations alone would carry in the same solid fully disordered, at high temperature, and isn't the crystal's.", "An elastically stable crystal can still have unstable vibrations.", "The values leave out spin–orbit coupling.", "The remaining notes are on the crystal's structure and ground state.", "In an intermetallic compound, boride, carbide or silicide of a transition metal, the gap in r²SCAN can be too wide as well as too narrow.", "With spin–orbit coupling a gap in r²SCAN is usually too narrow, so it needn't be nearer the real one than the gap without."], "caution": "The crystal's structure or ground state is in some doubt; see the notes after the results.", "values": {"bulk_modulus_GPa": 137, "shear_modulus_GPa": 57.8, "young_modulus_GPa": 152, "poisson_ratio": 0.31, "elastically_stable": true, "elastic_constants_GPa": {"C11": 187, "C12": 111, "C44": 76.7}, "density_g_per_cm3": 12.3, "hydrostatic_bulk_modulus_GPa": 137, "bulk_modulus_bounds_GPa": [137, 137], "shear_modulus_bounds_GPa": [54.4, 61.2], "universal_anisotropy_index": 0.62, "bulk_over_shear_modulus": 2.36, "young_moduli_along_x_y_z_GPa": [104, 104, 104], "linear_compressibilities_along_x_y_z_per_TPa": [2.44, 2.44, 2.44], "longitudinal_sound_speed_km_per_s": 4.18, "transverse_sound_speed_km_per_s": 2.17, "mean_sound_speed_km_per_s": 2.43, "debye_temperature_K": 266, "minimum_lattice_thermal_conductivity_W_per_m_K": 0.64}, "structure": {"cell": {"a": 6.225}, "sites": [["Hf", "4a", 0, 0, 0], ["Au", "4c", 0.25, 0.25, 0.25], ["Ga", "4b", 0.5, 0.5, 0.5]], "relaxed_in": "r²SCAN", "starting_structure": "a calculated one from the Alexandria database"}, "ground_state": {"method": "r²SCAN", "program": "dft", "energy_above_hull_meV_per_atom": 15, "magnetic_order": "none"}, "notes_on_the_results": {"notes": ["The remaining notes are on the crystal's structure and ground state.", "The crystal lies 15 meV per atom above another structure of this formula, one from our own calculations in space group P6_3mc."]}, "run_times": {"this_property": ["r²SCAN relaxation in a fixed cell for the elastic constants, 2 runs (3 atoms, 1,024 k-points): 16 s (3 steps) and 18 s (4 steps) on 4 vCPUs (AMD EPYC)."]}}